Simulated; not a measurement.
{"defect": "a vacancy of O", "passivant": "NH", "place": "2.0 Å into the amorphous SiO₂ from interface 1, monoclinic HfO₂(001) under amorphous SiO₂", "stack": "monoclinic HfO₂(001) on amorphous SiO₂", "series": ["the passivants of one O vacancy (at O211, a vacancy of O) in a stack of monoclinic HfO₂(001) on amorphous SiO₂, by the passivant", "NH at the O vacancy of amorphous SiO₂ in a stack of monoclinic HfO₂(001) on amorphous SiO₂, by its depth at interface 1, monoclinic HfO₂(001) under amorphous SiO₂"], "model": "The clean cell has 267 atoms and is 11.5 × 11.6 Å in the plane. It repeats 13 Å of monoclinic HfO₂ and 14 Å of amorphous SiO₂, with no vacuum. The periodic stack has 13 Å of monoclinic HfO₂(001), at its own lattice, and 14 Å of amorphous SiO₂, with two abrupt interfaces and no hydrogen. The glass was melted and quenched between the crystal's faces, with springs to keep the crystal whole, on the learned potential NEP89, and then annealed on the learned potential PET-MAD, while a restraint kept the layers from polarising along the normal. This one was chosen from 8 that r²SCAN relaxed, by their energies, gaps, built-in fields and odd coordinations. r²SCAN aged it by keeping whichever of 377 local disturbances lowered it, and relaxed its atoms and its period. It is one model of many possible local structures.", "method": "Plane-wave PAW DFT in our DFT code, with waves that fade out about a cutoff of 510 eV and end at 561, the one k-point (¼, ¼, ¼) and 0.01 eV of Gaussian smearing. The meta-GGA r²SCAN and the screened hybrid HSE06 each relaxed all the atoms, at a fixed lattice. The learned potential PET-MAD, which knows no charge, relaxed 44 starts of the bare defect and 80 with the passivant, and proposed their forms. Rough neutral single points, and then the relaxed states' orbitals, suggested which charges could be stable with the Fermi level between about -0.5 and 6.9 eV on HSE06's scale below. No charge past ±4 was tried, nor past ±2 in a cell that differs from the clean one only by an O atom or an added H. This case is an exception, as its search went on to +6. r²SCAN relaxed the likeliest forms, and any that were built by rule, with the charge +2, +1 or 0 when bare and +6, +5, +4, +3, +2, +1 or 0 with the passivant. In each charge that the bare defect or the passivated one held, it also relaxed any new form among the lowest two that another learned potential found from those forms and 32 or more distortions. For the bare and the passivated defect that search had two rounds, whose starts and forms are counted together, repeats included. The second had more and other distortions, and handed up to twice as many forms to r²SCAN. There were also starts with the guest bonded to nearby O atoms, as nitrite, sulfite or selenite, and with any H of its own as a proton beside it. HSE06 relaxed the lowest of them, and further starts. Each charge's lowest state was then solved again with a free spin and a search for lower electronic states. A charge counts only if it stays at the defect, and its periodic images are removed by this study's own solution of Komsa and Pasquarello's model for layered dielectrics. The single points are only of the charges that HSE06 holds. So small a cell can't show a shallow level. A layer's band edges are calculated apart, in the same functional on a k-mesh, and lined up by the potential at its inner atoms. They are the bulk material's, and lack a thin layer's confinement, though a monolayer's are those of the lone sheet. A crystal's have r²SCAN's shift from spin–orbit coupling, which nothing else has, and a glass's lie in the tails of its bands. No energy has vibrations or temperature.", "known_errors": "Against 10 measured activation energies of H₂'s reaction with dangling bonds and of the H's loss, with zero-point terms, HSE06 was 0.35 eV off on average (16% of their size). That missed our marks, but beat predicting no change between like cases. The others' mean misses were: HISS 0.36 eV (17%), r²SCAN 0.39 eV (18%). At the Si and Ge of a channel, its barriers counted from H₂ in the gas were on average 0.33 eV too low (21%), and its energies to free an H atom 0.48 eV too high (18%). Some of the measured barriers count from H₂ dissolved in the oxide, which could move that first error by 0.1 eV (6%) either way. Those are all in Si, SiGe, SiC or SiO₂, and no other material's, passivant's or step's energy was checked. r²SCAN's anharmonic X–H stretches were on average 2.6% from 12 measured ones, some of them on free surfaces. That failed our check, as it did no better between like cases than predicting no change. Against 10 measured levels of dangling bonds at Si and SiC under SiO₂, HSE06 was 0.58 eV off on average (28% of the gap). That failed our check, as it did no better between like cases than predicting no change. On Si its +1/0 levels were on average 0.31 eV too low (28%), and its 0/−1 levels 0.13 eV too high (12%). On SiC those of a C adatom over a second-layer C, which may not be the measured centre, were 2.01 eV too high (62%). Against 46 measured levels of main-group defects in bulk crystals, placed in the middle of such stacks' channels, HSE06 gave a value for 43, and was 0.13 eV off on average (7% of the gap). That missed our marks, but beat predicting no change between like cases. Against 24 measured levels of transition metals placed likewise, HSE06 was 0.18 eV off on average (13% of the gap). That passed our check. Against 9 measured levels in insulators, which are less surely assigned, HSE06 gave a value for 7, and was 0.54 eV off on average (8% of the insulator's calculated gap), mostly too low. That missed our marks, but beat predicting no change between like cases. Against 36 measured valence offsets at insulators, HSE06 was 0.73 eV off on average (36% of their size), mostly too low. That missed our marks, but beat predicting no change between like cases. HSE06's isotropic hyperfine couplings were a median of 22% from 9 measured ones. That missed our marks, but beat predicting no change between like cases. This stack's HSE06 barrier for holes from monoclinic HfO₂ into amorphous SiO₂, as a mean over its interfaces, is 0.44 eV (43%) under the median of 2 laboratories' measurements. A 4×4 k-mesh moved r²SCAN's formation energies of seven defects by up to 0.03 eV (about 1%) in a stack on Si that is 12 Å wide, and a Si vacancy's by 0.18 eV (about 5%) in one of 11 Å. The search for forms had one round unless the method says two, and it can miss a lower one, above all in a glass. After one round, a harder search put some charge over 0.1 eV lower in r²SCAN in 18 of 70 random defects, by 0.55 eV on average (19% of those formation energies) and up to 1.3. After two, a third round did so in 8 of 50 others, by 0.47 eV on average (23% of those formation energies) and up to 1.0. A state with fewer than two unpaired electrons had our DFT code's light search for lower electronic states, and its standard one lowered none of 180 such states. In 139 defects, VASP's r²SCAN levels on the same structures differed by 0.02 eV on average (0.8% of the first layer's HSE06 gap). In 73 cases drawn at random, a wider search from another seed found a passivated form over 0.1 eV lower in r²SCAN for 21, by up to 3.44 eV (74% of its binding energy). In 69 cases, VASP's r²SCAN binding energy on the same structures differed by 0.03 eV on average (0.5%).", "notes": ["In HSE06's charge +6 the group has come apart, as H269 has left it.", "In HSE06's charge +6 the passivant has left the vacancy's neighbours, and bonds only to O249. That charge's energies and levels are those of the open vacancy with the passivant beside it.", "In HSE06's charge +5 the group has come apart, as H269 has left it.", "In HSE06's charge +5 the passivant has left the vacancy's neighbours, and bonds only to O249. That charge's energies and levels are those of the open vacancy with the passivant beside it.", "Bare: In r²SCAN charge 0 lies 0.57 eV lower, by its relaxation alone, once the defect has moved to a site nearby, which isn't counted here.", "Bare: The defect may have further levels in its own layer's wider gap, since a charge whose orbital lies in the bands of monoclinic HfO₂ can't be kept on it here.", "With the passivant: In HSE06 these atoms have left their sites in the clean stack, by up to 3.8 Å: in charge +6 and +5, Si163 and O249; in charge +4, O149; in charge +3, O249. The energies and levels of such a charge include that rearrangement.", "With the passivant: In charge +4 and +2 the atoms ended in different forms in HSE06 and r²SCAN, so part of their difference is one of structure.", "With the passivant: The defect may have further levels in its own layer's wider gap, since a charge whose orbital lies in the bands of monoclinic HfO₂ can't be kept on it here.", "With the passivant: In r²SCAN charge +4 has another spin than in HSE06."], "conventions": "Edges, levels and orbitals count from each functional's own valence edge of monoclinic HfO₂, where that layer comes nearest to the bare defect. A built-in field makes that edge vary with depth, which moves any energy that changes the charge. A binding energy is what it takes to remove the passivant, and a reaction energy is negative where passivation gives energy off. An energy at an edge or at mid-gap has the Fermi level there in monoclinic HfO₂, and each defect in its lowest held charge. Atoms keep their numbers in the clean stack, added ones follow those, and z runs across the layers. Each near atom is at its periodic image nearest the defect, so a bond may cross the cell's edge. An IAO charge is an atom's charge in our DFT code's intrinsic atomic orbitals.", "band_edges_eV": {"HSE06": {"monoclinic HfO₂": {"valence": 0.0, "conduction": 5.68}, "amorphous SiO₂": {"valence": -0.55, "conduction": 6.93}}, "HISS": {"monoclinic HfO₂": {"valence": 0.0, "conduction": 6.51}, "amorphous SiO₂": {"valence": -0.62, "conduction": 7.92}}, "TASK": {"monoclinic HfO₂": {"valence": 0.0, "conduction": 5.51}, "amorphous SiO₂": {"valence": -0.48, "conduction": 8.02}}, "r²SCAN": {"monoclinic HfO₂": {"valence": 0.0, "conduction": 4.58}, "amorphous SiO₂": {"valence": -0.45, "conduction": 5.92}}, "G₀W₀ from HSE06, in the bulk crystal, on HSE06's scale, with no like correction to the defect's levels": {"known_error": "G₀W₀'s edges aren't shown to be better than the hybrids'. It has no vertex terms or vibrations, its gap of Si is 1.41 eV, or 26% over the 1.12 measured at room temperature, and a start from r²SCAN made seven crystals' gaps 6 to 15% narrower.", "monoclinic HfO₂": {"valence": -0.84, "conduction": 5.76}}}, "binding_energy_eV": {"against a free NH radical": {"with both in charge +2": {"HSE06": 1.66, "HISS": 1.48, "r²SCAN": 1.75}, "with both in charge +1": {"HSE06": 4.29, "HISS": 4.38, "r²SCAN": 4.45}, "with both in charge 0": {"HSE06": 6.41, "HISS": 6.59, "r²SCAN": 6.59}, "at the valence edge": {"HSE06": 6.23, "HISS": 7.78, "r²SCAN": 3.4}, "at mid-gap": {"HSE06": 3.8, "HISS": 3.3, "r²SCAN": 4.46}, "at the conduction edge": {"HSE06": 6.41, "HISS": 6.59, "r²SCAN": 6.59}}}, "reaction_energy_at_mid-gap_eV": {"exchanging atoms with N₂ molecules and H₂ molecules": {"HSE06": -0.34, "HISS": 0.01, "r²SCAN": -1.0}, "from NH₃, giving off H₂": {"HSE06": 0.78, "HISS": 1.23, "r²SCAN": -0.01}}, "effect on the gap of monoclinic HfO₂": {"bare, it has a deep level in the gap; with the passivant, it has a deep level in the gap, but in charge +6 the passivant has left the vacancy, though the search didn't reach charge +8, which may be lower": ["HSE06", "r²SCAN"], "bare, it has a deep level in the gap; with the passivant, it has a deep level in the gap, but in charge +6 and +5 the passivant has left the vacancy, though the search didn't reach charge +8, which may be lower": ["HISS", "TASK"]}, "lowest_held_charges_as_the_Fermi_level_rises_through_that_gap": {"bare": {"HSE06": ["+2", "0"], "HISS": ["+2", "0"], "TASK": ["+2", "0"], "r²SCAN": ["+2", "0"]}, "passivated": {"HSE06": ["+6", "+3", "+1", "0"], "HISS": ["+6", "+5", "+3", "+1", "0"], "TASK": ["+6", "+5", "+3", "0"], "r²SCAN": ["+6", "+3", "+1", "0"]}}, "charge_transition_levels_eV": {"bare": {"+2/+1, which are never the lowest together in HSE06": {"HSE06": 4.26, "HISS": 4.94, "TASK": 3.45, "r²SCAN": 3.43}, "+2/0": {"HSE06": 4.15, "HISS": 4.91, "TASK": 3.32, "r²SCAN": 3.36}, "+1/0, which are never the lowest together in HSE06": {"HSE06": 4.03, "HISS": 4.87, "TASK": 3.19, "r²SCAN": 3.29}}, "passivated": {"+6/+3": {"HSE06": 0.85, "HISS": 1.25, "TASK": 0.26, "r²SCAN": 0.12}, "+5/+4, which are never the lowest together in HSE06": {"HSE06": 1.03, "HISS": 1.6, "TASK": 0.52, "r²SCAN": 1.51}, "+4/+3, which are never the lowest together in HSE06": {"HSE06": 0.57, "HISS": 0.98, "TASK": 0.06, "r²SCAN": -1.53}, "+3/+2, which are never the lowest together in HSE06": {"HSE06": 2.03, "HISS": 2.55, "TASK": 1.78, "r²SCAN": 1.28}, "+3/+1": {"HSE06": 1.83, "HISS": 2.3, "TASK": 1.26, "r²SCAN": 1.01}, "+2/+1, which are never the lowest together in HSE06": {"HSE06": 1.63, "HISS": 2.05, "TASK": 0.74, "r²SCAN": 0.73}, "+1/0": {"HSE06": 1.9, "HISS": 2.65, "TASK": 0.81, "r²SCAN": 1.15}}}, "agreement_of_the_functionals": {"spread_of_the_binding_energy_at_mid-gap": "1.16 eV, or 31% of HSE06's binding energy", "all_give_the_reaction_with_the_elements_one_sign": false}, "bare_at_mid-gap_in_HSE06": [{"charge": "+2", "net_spin_moment_mu_B": 0, "atoms": [{"atom": "Si163", "bonds_angstrom": {"O197": 1.584, "O202": 1.585, "O240": 1.586, "O196": 1.798}, "bond_angles_degrees": [100.0, 105.4, 110.6, 113.0, 113.4, 113.7], "iao_charge": 1.84, "iao_charge_in_the_clean_stack": 1.83}, {"atom": "Si161", "bonds_angstrom": {"O267": 1.66, "O249": 1.692, "O149": 1.709, "O191": 1.713, "O146": 1.803}, "iao_charge": 1.72, "iao_charge_in_the_clean_stack": 1.78}], "distances_across_the_defect_angstrom": {"Si163–Si161": 4.66}, "new_bonds_angstrom": {"Hf49–O146": 2.54, "O133–Si171": 1.98, "Si161–O191": 1.71, "Si161–O249": 1.69, "Si163–O196": 1.8}, "largest_move_of_a_host_atom_angstrom": {"within 5 Å": 1.62, "beyond": 1.01}, "included_correction_for_periodic_images_eV": 0.4}], "passivated_in_HSE06": [{"charge": "+6", "net_spin_moment_mu_B": 0, "atoms": [{"atom": "N268", "bonds_angstrom": {"O249": 1.093}, "iao_charge": 0.44}, {"atom": "H269", "bonds_angstrom": {"O149": 0.972}, "iao_charge": 0.45}, {"atom": "Hf44", "bonds_angstrom": {"O121": 1.96, "O97": 2.022, "O118": 2.059, "O104": 2.097, "O191": 2.103, "O135": 2.148}, "iao_charge": 1.56, "iao_charge_in_the_clean_stack": 1.54}, {"atom": "O149", "bonds_angstrom": {"H269": 0.972, "Si161": 1.667, "Hf46": 2.181}, "bond_angles_degrees": [101.7, 111.1, 141.1], "iao_charge": -0.78, "iao_charge_in_the_clean_stack": -0.86}, {"atom": "Hf45", "bonds_angstrom": {"O98": 1.981, "O255": 2.098, "O124": 2.103, "O117": 2.117, "O138": 2.188, "O106": 2.285}, "iao_charge": 1.62, "iao_charge_in_the_clean_stack": 1.57}, {"atom": "O249", "bonds_angstrom": {"N268": 1.093}, "iao_charge": 0.09, "iao_charge_in_the_clean_stack": -0.71}, {"atom": "Hf46", "bonds_angstrom": {"O122": 1.921, "O118": 2.014, "O94": 2.081, "O227": 2.106, "O149": 2.181, "O106": 2.277}, "iao_charge": 1.58, "iao_charge_in_the_clean_stack": 1.56}], "new_bonds_angstrom": {"Hf46–O94": 2.08, "O149–H269": 0.97, "Si161–O191": 1.62, "Si163–O196": 1.75, "O249–N268": 1.09}, "broken_bonds_angstrom": {"Hf44–O149": 3.56, "Hf45–O249": 5.29, "Hf46–O249": 4.86}, "largest_move_of_a_host_atom_angstrom": {"within 5 Å": 3.88, "beyond": 0.86}, "localised_orbitals": [{"eV": 2.14, "spin": "both", "filling": 0.0, "share_on_the_near_atoms": 0.98, "largest_shares": {"N268": 0.53, "O249": 0.35}}, {"eV": 3.0, "spin": "both", "filling": 0.0, "share_on_the_near_atoms": 0.95, "largest_shares": {"N268": 0.48, "O249": 0.25, "O241": 0.14}}], "included_correction_for_periodic_images_eV": 2.73}, {"charge": "+5", "net_spin_moment_mu_B": 1, "atoms": [{"atom": "N268", "bonds_angstrom": {"O249": 1.14}, "iao_charge": 0.15}, {"atom": "H269", "bonds_angstrom": {"O149": 0.972}, "iao_charge": 0.45}, {"atom": "O249", "bonds_angstrom": {"N268": 1.14}, "iao_charge": -0.1, "iao_charge_in_the_clean_stack": -0.71}, {"atom": "Hf44", "bonds_angstrom": {"O121": 1.956, "O97": 2.022, "O118": 2.06, "O104": 2.098, "O191": 2.099, "O135": 2.148}, "iao_charge": 1.56, "iao_charge_in_the_clean_stack": 1.54}, {"atom": "O149", "bonds_angstrom": {"H269": 0.972, "Si161": 1.662, "Hf46": 2.176}, "bond_angles_degrees": [102.1, 111.8, 143.1], "iao_charge": -0.77, "iao_charge_in_the_clean_stack": -0.86}, {"atom": "Hf45", "bonds_angstrom": {"O98": 1.983, "O255": 2.097, "O124": 2.115, "O117": 2.116, "O138": 2.186, "O106": 2.277}, "iao_charge": 1.62, "iao_charge_in_the_clean_stack": 1.57}, {"atom": "Hf46", "bonds_angstrom": {"O122": 1.923, "O118": 2.021, "O94": 2.082, "O227": 2.109, "O149": 2.176, "O106": 2.283}, "iao_charge": 1.58, "iao_charge_in_the_clean_stack": 1.56}], "new_bonds_angstrom": {"Hf46–O94": 2.08, "O149–H269": 0.97, "Si161–O191": 1.61, "Si163–O196": 1.76, "O249–N268": 1.14}, "broken_bonds_angstrom": {"Hf44–O149": 3.49, "Hf45–O249": 4.71, "Hf46–O249": 3.92}, "largest_move_of_a_host_atom_angstrom": {"within 5 Å": 2.91, "beyond": 0.9}, "hirshfeld_spins": {"N268": 0.6, "O249": 0.33}, "hyperfine_couplings_MHz": [{"atom": "O249", "isotope": "O-17", "isotropic": -23.9, "principal_values": [-151.9, 34.9, 45.4]}, {"atom": "N268", "isotope": "N-14", "isotropic": 16.9, "principal_values": [-23.8, -21.5, 96.0]}, {"atom": "O233", "isotope": "O-17", "isotropic": -4.3, "principal_values": [-6.3, -3.5, -3.3]}, {"atom": "H269", "isotope": "H-1", "isotropic": -0.2, "principal_values": [-2.9, -2.8, 5.3]}], "localised_orbitals": [{"eV": 0.56, "spin": "up", "filling": 1.0, "share_on_the_near_atoms": 0.98, "largest_shares": {"N268": 0.57, "O249": 0.36}}, {"eV": 3.49, "spin": "up", "filling": 0.0, "share_on_the_near_atoms": 0.98, "largest_shares": {"N268": 0.58, "O249": 0.35}}, {"eV": 3.92, "spin": "down", "filling": 0.0, "share_on_the_near_atoms": 0.98, "largest_shares": {"N268": 0.59, "O249": 0.34}}], "included_correction_for_periodic_images_eV": 1.84}, {"charge": "+4", "net_spin_moment_mu_B": 0, "atoms": [{"atom": "N268", "bonds_angstrom": {"H269": 1.046, "O249": 1.177, "Si163": 1.921}, "bond_angles_degrees": [115.8, 120.1, 123.8], "iao_charge": 0.03}, {"atom": "H269", "bonds_angstrom": {"N268": 1.046}, "iao_charge": 0.34}, {"atom": "Hf41", "bonds_angstrom": {"O265": 2.002, "O105": 2.012, "O130": 2.05, "O145": 2.129, "O116": 2.165, "O94": 2.171}, "iao_charge": 1.58, "iao_charge_in_the_clean_stack": 1.59}, {"atom": "O227", "bonds_angstrom": {"Si152": 1.623, "Hf46": 2.026}, "bond_angles_degrees": [128.5], "iao_charge": -0.88, "iao_charge_in_the_clean_stack": -0.88}, {"atom": "Hf44", "bonds_angstrom": {"O121": 1.968, "O97": 2.027, "O191": 2.055, "O118": 2.069, "O104": 2.103, "O135": 2.135}, "iao_charge": 1.55, "iao_charge_in_the_clean_stack": 1.54}, {"atom": "O149", "bonds_angstrom": {"Si161": 1.608, "Hf46": 2.162, "Hf45": 2.413}, "bond_angles_degrees": [109.7, 110.0, 120.5], "iao_charge": -0.88, "iao_charge_in_the_clean_stack": -0.86}, {"atom": "Hf45", "bonds_angstrom": {"O98": 2.043, "O117": 2.101, "O124": 2.135, "O138": 2.164, "O255": 2.187, "O106": 2.366, "O149": 2.413}, "iao_charge": 1.64, "iao_charge_in_the_clean_stack": 1.57}, {"atom": "O249", "bonds_angstrom": {"N268": 1.177}, "iao_charge": -0.07, "iao_charge_in_the_clean_stack": -0.71}], "new_bonds_angstrom": {"Hf45–O149": 2.41, "Hf46–O94": 2.27, "Hf49–O146": 2.6, "O133–Si171": 2.06, "Si161–O191": 1.61, "Si163–N268": 1.92, "O249–N268": 1.18, "N268–H269": 1.05}, "broken_bonds_angstrom": {"Hf41–O227": 3.16, "Hf44–O149": 4.0, "Hf45–O249": 4.71, "Hf46–O249": 3.77}, "largest_move_of_a_host_atom_angstrom": {"within 5 Å": 3.05, "beyond": 0.95}, "localised_orbitals": [{"eV": 1.33, "spin": "both", "filling": 0.0, "share_on_the_near_atoms": 0.98, "largest_shares": {"N268": 0.43, "O249": 0.43}}], "included_correction_for_periodic_images_eV": 1.02}, {"charge": "+3", "net_spin_moment_mu_B": 1, "atoms": [{"atom": "N268", "bonds_angstrom": {"H269": 1.022, "O249": 1.287, "Si163": 1.805}, "bond_angles_degrees": [115.6, 119.9, 124.5], "iao_charge": -0.28}, {"atom": "H269", "bonds_angstrom": {"N268": 1.022}, "iao_charge": 0.33}, {"atom": "O249", "bonds_angstrom": {"N268": 1.287, "Hf46": 2.382}, "bond_angles_degrees": [128.1], "iao_charge": -0.36, "iao_charge_in_the_clean_stack": -0.71}, {"atom": "Hf45", "bonds_angstrom": {"O98": 2.003, "O255": 2.081, "O117": 2.116, "O124": 2.146, "O138": 2.186, "O106": 2.223}, "iao_charge": 1.61, "iao_charge_in_the_clean_stack": 1.57}], "new_bonds_angstrom": {"Hf46–O94": 2.24, "Si161–O191": 1.64, "Si163–N268": 1.81, "O249–N268": 1.29, "N268–H269": 1.02}, "broken_bonds_angstrom": {"Hf45–O249": 3.47}, "largest_move_of_a_host_atom_angstrom": {"within 5 Å": 1.48, "beyond": 0.47}, "hirshfeld_spins": {"N268": 0.45, "O249": 0.43}, "hyperfine_couplings_MHz": [{"atom": "O249", "isotope": "O-17", "isotropic": -47.0, "principal_values": [-205.9, 30.2, 34.8]}, {"atom": "N268", "isotope": "N-14", "isotropic": 22.9, "principal_values": [-5.8, -5.3, 79.9]}, {"atom": "H269", "isotope": "H-1", "isotropic": -44.4, "principal_values": [-77.4, -50.5, -5.3]}, {"atom": "Si163", "isotope": "Si-29", "isotropic": 23.2, "principal_values": [22.0, 23.5, 24.0]}], "localised_orbitals": [{"eV": -0.64, "spin": "up", "filling": 1.0, "share_on_the_near_atoms": 0.9, "largest_shares": {"N268": 0.38, "O249": 0.35}}, {"eV": 3.06, "spin": "down", "filling": 0.0, "share_on_the_near_atoms": 0.97, "largest_shares": {"O249": 0.39, "N268": 0.39, "H269": 0.06}}], "included_correction_for_periodic_images_eV": 0.48}, {"charge": "+2", "net_spin_moment_mu_B": 0, "atoms": [{"atom": "N268", "bonds_angstrom": {"H269": 1.016, "O249": 1.448, "Si163": 1.769}, "bond_angles_degrees": [106.0, 111.3, 116.9], "iao_charge": -0.56}, {"atom": "H269", "bonds_angstrom": {"N268": 1.016}, "iao_charge": 0.32}, {"atom": "Hf45", "bonds_angstrom": {"O98": 2.022, "O255": 2.086, "O117": 2.128, "O124": 2.13, "O138": 2.181, "O106": 2.253, "O146": 2.782}, "iao_charge": 1.62, "iao_charge_in_the_clean_stack": 1.57}, {"atom": "O249", "bonds_angstrom": {"N268": 1.448, "Si161": 1.846, "Hf46": 2.289}, "bond_angles_degrees": [95.3, 113.1, 116.3], "iao_charge": -0.54, "iao_charge_in_the_clean_stack": -0.71}], "new_bonds_angstrom": {"Hf45–O146": 2.78, "Hf46–O94": 2.3, "Si161–O191": 1.74, "Si161–O249": 1.85, "Si163–N268": 1.77, "O249–N268": 1.45, "N268–H269": 1.02}, "broken_bonds_angstrom": {"Hf45–O249": 3.13}, "largest_move_of_a_host_atom_angstrom": {"within 5 Å": 1.12, "beyond": 0.44}, "localised_orbitals": [{"eV": 0.12, "spin": "both", "filling": 1.0, "share_on_the_near_atoms": 0.97, "largest_shares": {"N268": 0.53, "O249": 0.17}}], "included_correction_for_periodic_images_eV": 0.14}, {"charge": "+1", "net_spin_moment_mu_B": 1, "atoms": [{"atom": "N268", "bonds_angstrom": {"H269": 1.022, "Si163": 1.771}, "bond_angles_degrees": [108.4], "iao_charge": -0.68}, {"atom": "H269", "bonds_angstrom": {"N268": 1.022}, "iao_charge": 0.32}], "new_bonds_angstrom": {"Hf49–O146": 2.47, "Si161–O191": 1.7, "Si161–O249": 1.7, "Si163–N268": 1.77, "N268–H269": 1.02}, "largest_move_of_a_host_atom_angstrom": {"within 5 Å": 1.26, "beyond": 0.46}, "hirshfeld_spins": {"N268": 0.79}, "hyperfine_couplings_MHz": [{"atom": "N268", "isotope": "N-14", "isotropic": 30.1, "principal_values": [-12.9, -12.5, 115.9]}, {"atom": "H269", "isotope": "H-1", "isotropic": -58.8, "principal_values": [-111.4, -65.3, 0.3]}, {"atom": "Si163", "isotope": "Si-29", "isotropic": 40.8, "principal_values": [38.8, 41.5, 42.0]}, {"atom": "O267", "isotope": "O-17", "isotropic": -19.2, "principal_values": [-26.6, -15.5, -15.4]}], "localised_orbitals": [{"eV": -0.48, "spin": "down", "filling": 1.0, "share_on_the_near_atoms": 0.42, "largest_shares": {"N268": 0.23, "O240": 0.06, "O203": 0.04, "O143": 0.04}}, {"eV": 3.66, "spin": "down", "filling": 0.0, "share_on_the_near_atoms": 0.97, "largest_shares": {"N268": 0.69}}], "included_correction_for_periodic_images_eV": 0.06}, {"charge": "0", "net_spin_moment_mu_B": 0, "atoms": [{"atom": "N268", "bonds_angstrom": {"H269": 1.014, "Si163": 1.718, "Si161": 1.724}, "bond_angles_degrees": [110.5, 111.3, 121.6], "iao_charge": -1.07}, {"atom": "H269", "bonds_angstrom": {"N268": 1.014}, "iao_charge": 0.33}], "new_bonds_angstrom": {"Si161–N268": 1.72, "Si163–N268": 1.72, "N268–H269": 1.01}, "largest_move_of_a_host_atom_angstrom": {"within 5 Å": 0.18, "beyond": 0.05}, "localised_orbitals": [{"eV": 0.46, "spin": "both", "filling": 1.0, "share_on_the_near_atoms": 0.91, "largest_shares": {"N268": 0.5, "O249": 0.13}}], "included_correction_for_periodic_images_eV": 0.0, "near_atoms_angstrom": {"H269": [-0.15, 0.42, 0.25], "N268": [0.15, -0.42, -0.25], "Si163": [-0.29, -1.83, 0.63], "Si161": [1.73, -0.22, -0.91], "O240": [-0.45, -1.38, 2.17], "O267": [2.61, 0.48, 0.29], "O237": [-2.27, 1.66, -0.09], "O149": [1.72, 0.67, -2.25], "O197": [-1.67, -2.51, 0.16], "O202": [0.9, -2.94, 0.52], "O227": [-0.84, 1.63, -2.56], "O146": [2.46, -1.7, -1.09], "O249": [0.43, -1.75, -2.64], "Si152": [-2.23, 1.68, -1.72], "Hf46": [0.16, -0.06, -3.51], "Si184": [2.45, -2.74, 0.16], "Si170": [-0.56, -1.02, 3.72], "Si151": [-3.59, 1.37, 0.87], "O261": [-3.27, 0.75, 2.33]}}], "hydrogen's_vibrations_in_r²SCAN": {"charge": "0", "stretches_with_only_that_bond's_atoms_moving_per_cm": [{"bond": "N268–H269", "length_angstrom": 1.016, "with_H": {"harmonic": 3504, "anharmonic_fundamental": 3362}, "with_D": {"harmonic": 2560, "anharmonic_fundamental": 2484}}]}, "higher_forms_with_the_passivant": {"charge +6": {"HSE06": [{"eV_higher": 0.52, "net_spin_moment_mu_B": 0, "new_bonds_angstrom": {"Hf45–O149": 2.42, "Hf46–O94": 2.21, "Hf49–O146": 2.73, "O133–Si171": 1.99, "Si161–O191": 1.63, "Si163–O196": 1.74, "O227–H269": 0.97, "O249–N268": 1.07}, "broken_bonds_angstrom": {"Hf41–O227": 3.49, "Hf44–O149": 4.02, "Hf45–O249": 5.54, "Hf46–O249": 5.1}}], "r²SCAN": [{"eV_higher": 0.17, "net_spin_moment_mu_B": 0, "new_bonds_angstrom": {"Hf45–O149": 2.38, "Hf46–O94": 2.21, "Hf49–O146": 2.7, "O133–Si171": 1.97, "Si161–O191": 1.63, "Si163–O196": 1.75, "O227–H269": 0.97, "O249–N268": 1.09}, "broken_bonds_angstrom": {"Hf41–O227": 3.5, "Hf44–O149": 4.03, "Hf45–O249": 5.56, "Hf46–O249": 5.06}}, {"eV_higher": 0.36, "net_spin_moment_mu_B": 0, "new_bonds_angstrom": {"Hf46–O94": 2.08, "O149–H269": 0.98, "Si161–O191": 1.62, "Si163–O196": 1.74, "O249–N268": 1.1}, "broken_bonds_angstrom": {"Hf44–O149": 3.52, "Hf45–O249": 4.75, "Hf46–O249": 4.09}}, {"eV_higher": 0.5, "net_spin_moment_mu_B": 0, "new_bonds_angstrom": {"Hf46–O94": 2.08, "O149–H269": 0.98, "Si161–O191": 1.62, "Si163–O196": 1.74, "O249–N268": 1.09}, "broken_bonds_angstrom": {"Hf44–O149": 3.55, "Hf45–O249": 5.57, "Hf46–O249": 5.15}}]}, "charge +4": {"HSE06": [{"eV_higher": 1.31, "net_spin_moment_mu_B": 2, "new_bonds_angstrom": {"Hf46–O94": 2.12, "O149–H269": 1.04, "Si152–O249": 1.92, "Si161–O191": 1.62, "Si163–O196": 1.77, "O249–N268": 1.29}, "broken_bonds_angstrom": {"Hf44–O149": 3.7, "Hf45–O249": 4.96, "Hf46–O249": 3.24}}], "r²SCAN": [{"eV_higher": 0.82, "net_spin_moment_mu_B": 0, "new_bonds_angstrom": {"Hf42–N268": 2.4, "Hf46–O94": 2.11, "O149–H269": 1.0, "Si152–O249": 2.11, "Si161–O191": 1.61, "Si163–O196": 1.77, "O249–N268": 1.24}, "broken_bonds_angstrom": {"Hf44–O149": 3.73, "Hf45–O249": 4.74, "Hf46–O249": 3.21}}]}, "charge +3": {"r²SCAN": [{"eV_higher": 0.1, "net_spin_moment_mu_B": 1, "new_bonds_angstrom": {"Hf46–O94": 2.3, "Hf49–O146": 2.78, "Si152–O249": 1.95, "Si161–O191": 1.64, "Si163–N268": 1.81, "O249–N268": 1.3, "N268–H269": 1.02}, "broken_bonds_angstrom": {"Hf44–O149": 3.71, "Hf45–O249": 4.84, "Hf46–O249": 3.15}}, {"eV_higher": 1.17, "net_spin_moment_mu_B": 1, "new_bonds_angstrom": {"Hf45–O146": 2.77, "Hf46–O94": 2.15, "Si161–O191": 1.65, "Si163–N268": 1.77, "O249–N268": 1.35, "O249–H269": 0.98}, "broken_bonds_angstrom": {"Hf45–O249": 5.63, "Hf46–O249": 3.87}}, {"eV_higher": 2.36, "net_spin_moment_mu_B": 1, "new_bonds_angstrom": {"Hf42–N268": 2.18, "Hf45–O149": 2.22, "Hf46–O191": 2.46, "Hf47–N268": 2.21, "Hf49–O241": 2.2, "O133–Si171": 1.84, "Si161–O191": 1.6, "Si163–O196": 1.77, "O249–N268": 1.34, "O249–H269": 0.98}, "broken_bonds_angstrom": {"Hf41–O227": 3.25, "Hf44–O149": 4.32, "Hf45–O249": 4.19, "Hf46–O249": 3.42, "Hf47–O105": 3.1, "Hf49–O191": 3.76}}]}, "charge +2": {"HSE06": [{"eV_higher": 0.03, "net_spin_moment_mu_B": 0, "new_bonds_angstrom": {"Hf46–O94": 2.54, "Si161–O191": 1.77, "Si161–N268": 2.05, "Si163–N268": 1.85, "O249–N268": 1.45, "N268–H269": 1.02}}], "r²SCAN": [{"eV_higher": 0.05, "net_spin_moment_mu_B": 0, "new_bonds_angstrom": {"Hf49–O146": 2.55, "O133–Si171": 1.92, "Si161–O191": 1.68, "Si161–O249": 1.68, "Si163–N268": 1.77, "O267–N268": 1.46, "N268–H269": 1.01}}, {"eV_higher": 0.21, "net_spin_moment_mu_B": 0, "new_bonds_angstrom": {"Hf46–O94": 2.36, "Si161–N268": 1.81, "Si163–N268": 1.85, "O249–N268": 1.45, "N268–H269": 1.03}, "broken_bonds_angstrom": {"Hf45–O249": 3.41}}, {"eV_higher": 1.09, "net_spin_moment_mu_B": 0, "new_bonds_angstrom": {"Hf49–O146": 2.57, "O133–Si171": 1.89, "Si161–O191": 1.74, "Si161–O249": 1.69, "Si161–N268": 1.89, "Si163–N268": 1.8, "O267–N268": 1.51, "O267–H269": 0.97}, "broken_bonds_angstrom": {"Si161–O267": 2.86}}, {"eV_higher": 1.54, "net_spin_moment_mu_B": 0, "new_bonds_angstrom": {"Si161–N268": 1.75, "Si163–N268": 1.74, "O240–H269": 0.99, "O249–N268": 1.5}}]}, "charge +1": {"r²SCAN": [{"eV_higher": 0.51, "net_spin_moment_mu_B": 1, "new_bonds_angstrom": {"Si161–O191": 1.87, "Si161–O249": 1.82, "Si161–N268": 1.98, "Si163–N268": 1.78, "N268–H269": 1.02}}, {"eV_higher": 0.67, "net_spin_moment_mu_B": 1, "new_bonds_angstrom": {"Si161–N268": 1.78, "Si163–N268": 1.78, "N268–H269": 1.02}}, {"eV_higher": 0.81, "net_spin_moment_mu_B": 1, "new_bonds_angstrom": {"Si161–O191": 1.65, "Si163–N268": 1.76, "N268–H269": 1.03}}, {"eV_higher": 1.08, "net_spin_moment_mu_B": 1, "new_bonds_angstrom": {"Hf46–O94": 2.8, "Si161–O249": 1.69, "Si161–N268": 1.71, "Si163–N268": 1.72, "O267–H269": 0.96}, "broken_bonds_angstrom": {"Si161–O267": 2.36}}, {"eV_higher": 2.05, "net_spin_moment_mu_B": 1, "new_bonds_angstrom": {"Si161–O249": 1.9, "Si161–N268": 1.75, "Si163–N268": 1.7, "O240–H269": 0.99}}]}, "charge 0": {"r²SCAN": [{"eV_higher": 0.51, "net_spin_moment_mu_B": 0, "new_bonds_angstrom": {"Hf46–N268": 2.1, "Hf49–O146": 2.46, "Si161–O191": 1.69, "Si161–O249": 1.71, "Si163–N268": 1.73, "N268–H269": 1.02}, "broken_bonds_angstrom": {"Hf46–O106": 3.04}}, {"eV_higher": 1.13, "net_spin_moment_mu_B": 0, "new_bonds_angstrom": {"Hf46–N268": 2.1, "Si161–O191": 1.64, "Si163–N268": 1.71, "N268–H269": 1.02}, "broken_bonds_angstrom": {"Hf46–O106": 3.02, "Hf46–O118": 2.98}}, {"eV_higher": 1.58, "net_spin_moment_mu_B": 0, "new_bonds_angstrom": {"Hf46–O94": 2.79, "Si161–O249": 1.68, "Si161–N268": 1.63, "Si163–N268": 1.66, "O267–H269": 1.01}, "broken_bonds_angstrom": {"Si161–O267": 3.0}}]}}, "binding_energy_in_a_second_code_eV": {"about": "r²SCAN single points on the same structures, against a free NH radical, with both cells in charge 0 and no correction for their images.", "VASP 6.6.1": 6.59, "our DFT code": 6.59}, "run_times": ["r²SCAN relaxation in our DFT code, 17 runs (266 to 267 atoms): 128 to 1,199 s each on 16 vCPUs (AMD EPYC, Intel Xeon).", "search of the defect's forms with the learned potential PET-MAD, 4 runs (266 to 268 atoms): 220 to 631 s each on 16 vCPUs (AMD EPYC, Intel Xeon).", "r²SCAN single point with a search for lower states in our DFT code, 4 runs (266 to 267 atoms): 174 to 472 s each on 32 vCPUs (AMD EPYC, Intel Xeon).", "r²SCAN rough single points on the proposed forms in our DFT code, 9 runs (266 to 268 atoms): 90 to 302 s each on 16 vCPUs (AMD EPYC 9755, Intel Xeon, Intel Xeon 6975P-C, Intel Xeon Platinum 8488C).", "relaxations with a learned potential, and not DFT, 14 runs (266 to 268 atoms): 5 to 16 s each on one shared H100.", "HSE06 relaxation in our DFT code, 4 runs (266 to 267 atoms): 445 to 949 s each on 32 vCPUs (AMD EPYC).", "HSE06 single point with a search for lower states in our DFT code (267 atoms): 61 s on one H200.", "HSE06 single point with a search for lower states in our DFT code, 3 runs (266 atoms): 2,086 to 2,977 s each on 32 vCPUs (Intel Xeon).", "r²SCAN relaxation in our DFT code, 57 runs (267 to 268 atoms): 15 to 63 s each on one H100.", "r²SCAN single point with a search for lower states in our DFT code, 7 runs (268 atoms): 18 to 43 s each on one H100.", "HSE06 relaxation in our DFT code, 13 runs (268 atoms): 21 to 86 s each on one H100.", "HSE06 single point with a search for lower states in our DFT code, 7 runs (268 atoms): 61 to 101 s each on one H100.", "HISS single point with a search for lower states in our DFT code, 10 runs (266 to 268 atoms): 71 to 138 s each on one H100.", "HISS single point with a search for lower states in our DFT code (267 atoms): 89 s on one H200.", "TASK single point with a search for lower states in our DFT code (266 atoms): 483 s on 32 vCPUs (AMD EPYC 9755).", "TASK single point with a search for lower states in our DFT code (267 atoms): 20 s on one H200.", "TASK single point with a search for lower states in our DFT code, 9 runs (266 to 268 atoms): 19 to 36 s each on one H100.", "r²SCAN displacements of hydrogen in our DFT code (268 atoms): 748 s on 16 vCPUs (AMD EPYC 9755)."]}